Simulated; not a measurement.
{"formula": "Ti3Co2Sn3", "space_group": "P-62m", "property": "magnetic ground state among collinear orders", "method": {"name": "r²SCAN", "program": "dft", "known_error": "On metals of V to Ni other than oxides and halides in our tests, it told rightly whether a magnet has a net moment or is an antiferromagnet in 82 of 96, made strong magnets' net moments 14% too large on average, and gave moments to 13 of 22 that have no magnetic order. Its competing phases and elements may have used any of our builds. Put on one zero, their energies agreed within 0.13 meV per atom in nine of ten, but about one magnetic run in fifty ended in another state."}, "notes": ["The moments are spins alone, and a site's is that within a sphere whose radius is about 0.4 of its atom's shortest bond.", "The values with spin–orbit coupling rest on a further run, with no atom moved and the spins started along c. All the others leave it out.", "r²SCAN puts the magnetic metals Cr, Fe and Co too low in energy beside many of their compounds, so one that has been made can seem unstable, most of all where that element is among its competing phases.", "Plain r²SCAN's moments in the antiferromagnetic metals that we tested were about right where the measured ones are large, but 1 to 2 μB too high where those are about 2 μB or less. Plain r²SCAN also gives moments, small or large, to many metals that have no magnetic order."], "caution": "Some of these results are doubtful; see the notes after them.", "structure": {"cell": {"a": 7.103, "c": 3.101}, "sites": [["Ti", "3f", 0.3953, 0, 0], ["Co", "2d", "1/3", "2/3", 0.5], ["Sn", "3g", 0.7397, 0, 0.5]], "relaxed_in": "r²SCAN", "starting_structure": "a calculated one from the Alexandria database"}, "values": {"magnetic_order": "antiferromagnetic", "kind_of_order_is_decided_in_this_method": true, "net_moment_μB_per_formula_unit": 0.0, "site_moments_μB": {"Co": [1.37, -1.37]}, "with_spin_orbit": {"sizes_of_spin_moments_μB": {"Co": 1.36}}, "without_it_on_the_same_k_points": {"sizes_of_spin_moments_μB": {"Co": 1.37}}, "list_of_orders": [{"order": "the ground state's order (spins opposed in none of the Co–Co pairs at 3.08 Å and all at 4.11 Å)", "energy_meV_per_magnetic_atom": -12.4}, {"order": "spins opposed in none of the Co–Co pairs at 3.08 Å and 2/3 at 4.11 Å", "energy_meV_per_magnetic_atom": -3.6}, {"order": "parallel spins", "energy_meV_per_magnetic_atom": 0}, {"order": "spins opposed in none of the Co–Co pairs at 3.08 Å and 1/3 at 4.11 Å", "energy_meV_per_magnetic_atom": 10.5}, {"order": "spins opposed in all of the Co–Co pairs at 3.08 Å and 2/3 at 4.11 Å", "energy_meV_per_magnetic_atom": 49}]}, "ground_state": {"method": "r²SCAN", "program": "dft", "energy_above_hull_meV_per_atom": 98}, "notes_on_the_results": {"notes": ["By their coarse meshes of k-points, the list's energies can be several meV off.", "Spins are parallel out to 3.10 Å, and opposed in all of the Co–Co pairs at 4.10 Å and in all at 5.14 Å. The spins form alternating (100) layers, 2.0 to 4.1 Å apart.", "This is the lowest state found from 11 collinear starts. The list's distances and energies, per Co, are from rougher runs with fewer k-points, on the structure relaxed from parallel spins. With the two compared states relaxed and with the full k-points, this state lies 17.2 meV per Co below parallel spins. The list leaves out further states, from +21 up."]}}